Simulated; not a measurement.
{"formula": "Sr3Ir2C", "space_group": "C2/c", "property": "band gap", "method": {"name": "HSE06, without phonons or spin–orbit coupling", "program": "dft", "known_error": "In our tests HSE06 closed several narrow gaps, of up to 0.3 eV, and an optical one of 0.75 eV. A zero can also be false where the real crystal has a lower symmetry."}, "values": {"band_gap_eV": 0.0, "band_gap_with_spin_orbit_eV": null}, "structure": {"cell": {"a": 9.406, "b": 8.826, "c": 7.206, "beta": 100.48}, "sites": [["Sr", "4e", 0, 0.1071, 0.25], ["Sr", "8f", 0.1728, 0.4292, 0.9889], ["Ir", "8f", 0.1608, 0.2296, 0.6273], ["C", "4e", 0, 0.7816, 0.25]], "relaxed_in": "r²SCAN", "starting_structure": "a calculated one from the Alexandria database"}, "ground_state": {"method": "r²SCAN", "program": "dft", "energy_above_hull_meV_per_atom": 26, "band_gap_eV": 0.0, "band_gap_with_spin_orbit_eV": 0.0, "magnetic_order": "none"}, "notes_on_the_results": {"notes": ["HSE06 with spin–orbit coupling wasn't run, since so plain a metal would have no gap with it either."]}, "run_times": {"this_property": ["HSE06 single point with band energies (12 atoms, 54 k-points, bands at 13 k-points): 34 s on 16 vCPUs (AMD EPYC)."]}}